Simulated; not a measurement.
{"formula": "CuAlP2S6", "space_group": "R3", "property": "lattice thermal conductivity", "of": {"temperature_K": 300}, "method": {"name": "the phonons' Boltzmann equation with three-phonon, four-phonon and isotope scattering, and wave-like tunnelling between branches, on forces from r²SCAN+rVV10", "program": "The DFT code, phono3py 4.13 and FourPhonon 1.3, with our own scripts for the force constants", "known_error": "In our test of r²SCAN+rVV10 near 300 K on 14 crystals of layers or chains, and none of molecules, it was typically a factor of 1.4 from the measured value, and mostly too high."}, "notes": ["The crystal is taken as perfectly ordered, and any mixing of its elements on one kind of site, as in a solid solution, would usually lower the conductivity, and greatly if their masses differ widely.", "The conductivity is a mean over directions, for the perfect lattice as it is at 0 K, whether or not that survives to this temperature.", "The force constants were fitted to the forces in 142 randomly displaced supercells, with Born charges found by perturbation theory with r²SCAN.", "Across weak bonds the value is the least sure: in three layered crystals, other random supercells moved it by 11 to 24%, and the ratio of the best direction to the worst by up to 37%.", "The strongest bonds set the cubic forces' share, which says little of a loosely held atom.", "The carriers' medians are weighted by the heat that each mode carries, and that of the free path needn't be the product of the other two. These medians follow whichever modes still carry the heat, so more scattering can raise them.", "The carriers' speed along a direction is only its part that way, and the figures that name no direction are of the mean.", "Branches are counted from the lowest at each wavevector.", "The phonons' mesh has 1,089 wavevectors, and a listed mode's share of the heat is that of all its equivalent wavevectors together. The modes nearest Γ also stand for the longer waves that the mesh misses, so their shares, and those of the lowest frequencies, depend on the mesh.", "Tunnelling between branches is in the conductivity, and is left out of the shares of the heat and of the medians.", "An element's sites are numbered in the order in which the structure lists them.", "Wavevectors q are in the reciprocal axes of the conventional cell.", "The remaining notes are on the crystal's structure and ground state.", "r²SCAN+rVV10 puts Cu's and Ag's filled d levels too high, so such a compound's gap is typically 0.6 to 1.1 eV too narrow, and can close."], "values": {"conductivity_W_per_m_K": 4.9, "conductivity_by_axis_W_per_m_K": {"a": 6.8, "b": 6.8, "c": 0.99}, "isotopically_pure_conductivity_W_per_m_K": 4.9, "conductivity_in_100_nm_grains_W_per_m_K": 2.8, "conductivity_by_axis_within_one_100_nm_grain_W_per_m_K": {"a": 3.9, "b": 3.9, "c": 0.67}, "frequency_below_which_heat_is_carried_in_100_nm_grains_cm-1": {"50%": 61, "90%": 109}, "percent_of_heat_by_the_lowest_three_branches_in_100_nm_grains": 72, "lattice_thermal_diffusivity_mm2_per_s": 2.8, "isochoric_heat_capacity_MJ_per_m3_K": 1.76, "heat_carriers": {"median_free_path_nm": 65, "median_speed_km_per_s": 3.6, "median_lifetime_ps": 18, "percent_of_heat_capacity_that_carries_half_the_heat": 0.61}, "heat_carriers_along_the_best_direction": {"median_speed_km_per_s": 3.2, "median_lifetime_ps": 18, "percent_of_heat_capacity_that_carries_half_the_heat": 0.33}, "heat_carriers_along_the_worst_direction": {"median_speed_km_per_s": 1.8, "median_lifetime_ps": 17, "percent_of_heat_capacity_that_carries_half_the_heat": 0.18}, "frequency_below_which_heat_is_carried_cm-1": {"50%": 45, "90%": 98}, "percent_of_heat_by_frequency_cm-1": {"0 to 40": 25, "40 to 60": 39, "60 to 80": 18, "80 to 100": 9, "100 to 120": 4, "over 120": 4}, "percent_of_heat_by_branch": {"1": 17, "2": 35, "3": 30, "4": 9, "5": 4, "6": 3, "7 to 30": 4}, "modes_that_carry_the_most_heat": [{"branch": 3, "at": "q = (1/11, 0, 0)", "equivalent_wavevectors": 6, "frequency_cm-1": 41, "speed_km_per_s": 6.7, "lifetime_ps": 38, "percent_of_heat": 7.4}, {"branch": 3, "at": "q = (0, 1/11, 1/3)", "equivalent_wavevectors": 6, "frequency_cm-1": 42, "speed_km_per_s": 6.5, "lifetime_ps": 29, "percent_of_heat": 4.8}, {"branch": 2, "at": "q = (1/11, 0, 0)", "equivalent_wavevectors": 6, "frequency_cm-1": 25, "speed_km_per_s": 4.1, "lifetime_ps": 60, "percent_of_heat": 4.5}, {"branch": 3, "at": "q = (1/11, 0, 1/3)", "equivalent_wavevectors": 6, "frequency_cm-1": 42, "speed_km_per_s": 6.5, "lifetime_ps": 28, "percent_of_heat": 4.5}, {"branch": 2, "at": "q = (1/11, 0, 1/3)", "equivalent_wavevectors": 6, "frequency_cm-1": 26, "speed_km_per_s": 4.0, "lifetime_ps": 61, "percent_of_heat": 3.8}, {"branch": 2, "at": "q = (0, 1/11, 1/3)", "equivalent_wavevectors": 6, "frequency_cm-1": 26, "speed_km_per_s": 3.9, "lifetime_ps": 53, "percent_of_heat": 3.2}, {"branch": 3, "at": "q = (0, 1/11, 2/3)", "equivalent_wavevectors": 6, "frequency_cm-1": 45, "speed_km_per_s": 5.6, "lifetime_ps": 19, "percent_of_heat": 1.8}, {"branch": 3, "at": "q = (1/11, 0, 2/3)", "equivalent_wavevectors": 6, "frequency_cm-1": 45, "speed_km_per_s": 5.6, "lifetime_ps": 18, "percent_of_heat": 1.7}], "heat_capacity_weighted_anharmonic_linewidth_percent_of_frequency": 1.9, "cubic_forces_at_classical_thermal_displacements_percent_of_harmonic": 16, "four_phonon_percent_of_heat_carrying_phonons_scattering": 11, "tunnelling_percent_of_conductivity": 3}, "structure": {"cell": {"a": 5.952, "c": 19.341}, "sites": [["Cu", "3a", 0, 0, 0], ["Al", "3a", 0, 0, 0.4106], ["P", "3a", 0, 0, 0.6802], ["P", "3a", 0, 0, 0.793], ["S", "9b", 0.0055, 0.3501, 0.1514], ["S", "9b", 0.0191, 0.6426, 0.9856]], "relaxed_in": "r²SCAN+rVV10", "starting_structure": "a calculated one, made by putting other elements into a structure from the Materials Project or the Crystallography Open Database and relaxing it with the learned potential PET-OMat"}, "ground_state": {"method": "r²SCAN+rVV10", "program": "dft", "energy_above_hull_meV_per_atom": 3, "magnetic_order": "none"}, "notes_on_the_results": {"notes": ["The conductivity would be 16% higher without four-phonon scattering, and 3% lower in the relaxation-time approximation.", "Our own correction for the longest sound waves, which phono3py's mesh samples poorly, gives 13% of the conductivity.", "The grains' walls are taken to scatter every phonon. The conductivity in grains includes 0.13 W/(m K) of tunnelling, which was calculated again with the walls' scattering added to the modes' widths. The values by axis within one grain include tunnelling.", "By the fitted force constants, the lowest optical mode at Γ is 64 cm⁻¹, moving the atoms mostly along c, with 80% of its kinetic energy on Cu and 13% on S; and the lowest mode of the waves that double the cell, at q = (0, 0, 3/2), is 28 cm⁻¹, moving the atoms mostly perpendicular to c, with 55% of its kinetic energy on S (28% on S1 and 27% on S2), 19% on Cu and 18% on P. Under 40 cm⁻¹ the fit can be off by tens of cm⁻¹, and can hide a weak instability. A mode can be low because its atoms are heavy, so these shares needn't show which atom is held most loosely.", "A separate calculation of its harmonic spectrum, by frozen waves, found no imaginary mode at its own wavevectors."]}, "run_times": {"this_property": ["Drawing of randomly displaced supercells: 1 s on 4 vCPUs (AMD EPYC).", "r²SCAN+rVV10 single point, 144 runs: from 4 s (30 atoms, 12 k-points) to 19 s (50 atoms, 18 k-points) on 16 vCPUs, summing to 24 min.", "r²SCAN+rVV10 single point, 2 runs (30 atoms, 9 k-points): 15 s each on 4 vCPUs (AMD EPYC).", "r²SCAN DFPT permittivity and Born charges with their ground state (10 atoms, 81 k-points, further k-points of its own for the field's response): 29 s on 4 vCPUs (Intel Xeon 6975P-C).", "phono3py and FourPhonon, phonon Boltzmann transport with three-phonon scattering and randomly sampled four-phonon processes, after a fit of force constants to given forces (10 atoms, 1,089 three-phonon q-points): 7.3 min on 16 vCPUs (AMD EPYC).", "Together these used 8.5 vCPU-hours."]}}